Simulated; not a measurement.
{"what": "The least recoil energy that knocks SiF off a surface, as in sputtering and in the ion step of plasma atomic layer etching", "surface": "Si(100)-(2×1), with one H on each dimer atom, then modified (H replaced by F: 1 in the cell, or 0.8 per nm²)", "kick": "It's given to the group SiF, led by its Si, along the outward normal. All its atoms get the same velocity, whereas a real collision usually hits one. Of a recoil of the Si alone, only 60% would be the motion of the group as a whole, so its threshold could be quite different.", "series": "Other records change the material, its ending, the modifier, its coverage, the kicked atoms or the angle.", "method": "Born–Oppenheimer molecular dynamics in plane-wave PAW DFT, with r²SCAN in VASP, a cutoff of 400 eV and no dipole correction. It has a shifted 2×2 mesh, Gaussian smearing of 0.08 eV, whose free energy it follows, and the PAW files F, H and Si.", "search": "The kicked atoms are given one common velocity, and the rest start still, at 0 K. Velocity Verlet moves them on VASP's forces, with no thermostat and a time step that keeps each move under about 0.1 Å. As bonds stretch, the electrons are solved again from spin-polarised starts, and a lower state is taken. A trial near the threshold then goes back to about where that state became the lower. The energy that it still gains is added to the outward motion of the kicked atoms and their ligands. A trial ends once the leading atom has turned back, or has come clear, with whatever it carries, by 2.5 Å more than the covalent radii's sum and at least 4 Å, or by 0.8 Å less once it's over the whole slab and pulled by under 0.2 eV/Å. One that does neither in 1.6 ps or 700 steps, or that nears the slab's next image, counts as not leaving. One that is clear counts as leaving if it has energy to spare. That is its kinetic energy along the normal, less the binding that remains and the numerical drift of the total energy, of which a hot molecule, or one with atoms that weren't kicked, is charged only its rise's share. The binding comes from the slab and the fragment calculated apart, each neutral and as it stands. Kicks are tried until one that takes it off and one that doesn't lie within 6%. That assumes that a stronger kick never does less, which can fail where the atom runs into others or can take them with it. Where that seemed likely, a weaker kick was tried too.", "limits": "This is one site and one direction, and counts only the first flight. What leaves is taken to be neutral, and the electrons stay in their lowest state that was found. Their total spin is free to change, which a real flight may be too quick for, and would then cost more. There are no vibrations, which would spread the threshold, and no spin–orbit coupling, which would lower it for a heavy open-shell atom. It isn't the ion energy at which sputtering begins, since an ion passes on only part of its energy, and that has to be turned outwards.", "check_against_measurements": "Three thresholds in r²SCAN were checked against electron-beam damage. A threshold's largest part is the energy to free an atom, which was checked by 24 elements' cohesive energies, without zero-point or spin–orbit terms. In r²SCAN those are a mean of 0.36 eV (6%) off, and the differences between elements 0.51 eV (25%), of which 94% have the right sign. The three thresholds meet the marks that were set beforehand, but those differences miss theirs, of 20%, so a comparison between elemental solids is rough. Si's own cohesive energy is 4.67 eV, 0.2% over its sublimation enthalpy at 298 K (CODATA, 1989). Its bonds to other elements weren't checked.", "slab": "FH₂₃Si₅₆, over 118 Å². The slab was cut from the bulk crystal, with 7 atomic layers and an H-capped back. The lowest 2 layers and their H are held. Of the surface before its modification: This is the flat monohydride, whereas a wafer that was last cleaned in HF is rougher and richer in H. The modified layer is the lowest, in r²SCAN+rVV10 in our DFT code, of those that learned potentials proposed after 4,471 trial structures. A plasma leaves a layer that is less ordered, and often thicker. Its lattice is r²SCAN+rVV10's, from our DFT code. Its free atoms were relaxed in r²SCAN in VASP, to a largest force of 0.02 eV/Å.", "threshold_in_r²SCAN": {"eV": 8.46, "between_eV": [8.232, 8.685], "found": "as the middle of those two kicks, to within 2.7%", "the_Si_leaves_just_above_it_as": "SiF", "ratio_to_the_frozen_removal_energy": 1.32, "note": "After a kick of 8.232 eV, SiF turns back, with any bonds to the slab stretched far or broken. It then still has 1.0 eV of sideways motion, and wasn't followed further, so it might bounce off, and a kick under this threshold remove it in the end."}, "the_kicked_atoms": {"about": "In r²SCAN, before the kick. Bonds are judged by distance, up to 1.25 times the covalent radii's sum, but none is counted between a compound's cations, and only one for an H on a non-metal. Bader's charges scatter by about 0.1 e between like atoms, and divide a bond between the host's own atoms unreliably.", "kicked_mass_Da": 47.1, "depth_of_the_Si_under_the_highest_atom_Å": 1.51, "bonds_to_the_rest_Å": {"Si–Si": [2.35, 2.35, 2.41]}, "bonds_within_the_group_Å": {"Si–F": [1.62]}, "Bader_charges_e": {"the_kicked_Si": 0.77, "the_whole_group": -0.09, "mean_of_the_atoms_that_hold_it": {"Si": 0.19}}, "the_slab's_gap_on_these_k_points_eV": 1.68}, "frozen_removal_energy": {"about": "The energy to take the kicked atoms far away with every atom frozen, theirs and the slab's, as single points on the r²SCAN structure. The slab and the free atoms are each neutral, and each the lowest that a few starting spins led to. The other methods start from r²SCAN's electronic states, and only rVV10 has long-range dispersion. Nothing relaxes, so it's more than a desorption energy.", "eV": {"r²SCAN": 6.41, "r²SCAN+rVV10": 6.58, "PBEsol": 6.41, "RPBE": 5.7, "HSE06": 6.47}, "the_methods": "agree that it costs energy", "spread_eV": 0.88, "spread_%_of_r²SCAN's": 13.8, "moments_in_r²SCAN_μB": {"free SiF": 1, "the slab that is left": 1.0}}, "trials_in_r²SCAN": [{"kick_eV": 8.232, "outcome": "the Si turned back, while still moving fast sideways", "after_fs": 223, "steps_calculated": 156, "highest_rise_of_the_group's_centre_Å": 3.88, "gained_by_changes_of_spin_state_eV": 0.09, "drift_of_the_total_energy_%_of_the_kick": 0.5}, {"kick_eV": 8.685, "outcome": "SiF leaves", "after_fs": 160, "steps_calculated": 128, "highest_rise_of_the_group's_centre_Å": 4.42, "drift_of_the_total_energy_%_of_the_kick": 0.7}, {"kick_eV": 9.275, "outcome": "SiF leaves", "after_fs": 123, "steps_calculated": 91, "highest_rise_of_the_group's_centre_Å": 4.32, "drift_of_the_total_energy_%_of_the_kick": 0.7}], "tests_of_the_method": {"The frozen removal energy in r²SCAN on a Γ-centred 3×3 mesh": {"eV": 6.41, "difference_eV": 0.0, "difference_%": 0.0}}, "structure": {"about": "In Å, with atoms counted from 0.", "cell": [[10.872, 0.0, 0.0], [0.0, 10.872, 0.0], [0.0, 0.0, 24.4]], "symbols": ["Si", "Si", "Si", "Si", "Si", "Si", "Si", "Si", "Si", "Si", "Si", "Si", "Si", "Si", "Si", "Si", "H", "H", "H", "H", "H", "H", "H", "H", "H", "H", "H", "H", "H", "H", "H", "H", "Si", "Si", "Si", "Si", "Si", "Si", "Si", "Si", "Si", "Si", "Si", "Si", "Si", "Si", "Si", "Si", "Si", "Si", "Si", "Si", "Si", "Si", "Si", "Si", "Si", "Si", "Si", "Si", "Si", "Si", "Si", "Si", "Si", "Si", "Si", "Si", "Si", "Si", "Si", "Si", "H", "H", "H", "H", "H", "H", "F", "H"], "positions": [[5.436, 5.436, 2.928], [8.154, 8.154, 2.928], [5.436, 0.0, 2.928], [8.154, 2.718, 2.928], [0.0, 5.436, 2.928], [2.718, 8.154, 2.928], [0.0, 0.0, 2.928], [2.718, 2.718, 2.928], [9.513, 6.795, 4.287], [1.359, 9.513, 4.287], [9.513, 1.359, 4.287], [1.359, 4.077, 4.287], [4.077, 6.795, 4.287], [6.795, 9.513, 4.287], [4.077, 1.359, 4.287], [6.795, 4.077, 4.287], [4.63, 4.63, 2.006], [6.242, 6.242, 2.006], [7.348, 7.348, 2.006], [8.959, 8.959, 2.006], [4.632, 10.068, 2.0], [6.239, 0.804, 2.0], [7.35, 1.914, 2.0], [8.957, 3.522, 2.0], [0.804, 6.239, 2.0], [10.068, 4.632, 2.0], [3.522, 8.957, 2.0], [1.914, 7.35, 2.0], [0.806, 0.806, 2.006], [10.066, 10.066, 2.006], [1.912, 1.912, 2.006], [3.524, 3.524, 2.006], [8.176, 5.413, 5.643], [0.022, 8.13, 5.643], [8.131, 0.021, 5.643], [10.848, 2.741, 5.643], [2.697, 5.458, 5.643], [5.411, 8.178, 5.643], [2.74, 10.849, 5.643], [5.459, 2.696, 5.643], [1.36, 6.795, 7.081], [4.075, 9.514, 7.085], [1.358, 1.36, 6.916], [4.08, 4.078, 6.919], [6.794, 6.796, 6.915], [9.512, 9.51, 6.919], [6.795, 1.358, 7.081], [9.512, 4.077, 7.083], [0.004, 5.435, 8.481], [2.713, 8.156, 8.484], [-0.002, 0.001, 8.232], [2.717, 2.72, 8.232], [5.436, 5.443, 8.236], [8.147, 8.154, 8.236], [5.433, 0.005, 8.484], [8.154, 2.714, 8.481], [4.148, 6.723, 9.726], [6.867, 9.442, 9.726], [3.997, 1.44, 9.725], [6.716, 4.145, 9.723], [9.445, 6.874, 9.722], [1.278, 9.593, 9.726], [9.59, 1.282, 9.726], [1.436, 4.0, 9.725], [3.223, 4.932, 10.945], [5.931, 7.659, 10.942], [2.208, 0.51, 10.944], [4.924, 3.228, 10.947], [7.636, 5.954, 10.913], [10.362, 8.666, 10.946], [8.658, 10.367, 10.945], [0.505, 2.213, 10.946], [5.573, 8.017, 12.345], [0.127, 2.592, 12.337], [-0.131, 8.285, 12.336], [8.28, 10.746, 12.337], [5.305, 2.849, 12.337], [2.587, 0.131, 12.336], [8.047, 5.544, 12.428], [2.844, 5.31, 12.337]], "held_atoms": [0, 1, 2, 3, 4, 5, 6, 7, 8, 9, 10, 11, 12, 13, 14, 15, 16, 17, 18, 19, 20, 21, 22, 23, 24, 25, 26, 27, 28, 29, 30, 31], "kicked_atoms": [68, 78], "direction_of_the_kick": [0, 0, 1], "moves_of_over_0.2_Å_by_the_end_of_the_trial_at_8.685_eV": {"Si 52": [0.09, 0.12, 0.19], "Si 53": [-0.12, -0.09, 0.19], "Si 56": [-0.01, 0.11, 0.33], "Si 57": [-0.11, 0.01, 0.33], "Si 58": [0.15, 0.07, 0.15], "Si 59": [0.38, 0.25, -0.06], "Si 60": [-0.25, -0.38, -0.06], "Si 61": [-0.07, -0.15, 0.15], "Si 64": [0.13, -0.07, 0.14], "Si 65": [-0.31, 0.31, 0.54], "Si 67": [0.32, 0.19, 0.02], "Si 68": [-0.45, 0.44, 4.57], "Si 69": [-0.19, -0.32, 0.02], "Si 70": [0.07, -0.13, 0.14], "H 72": [-0.75, 0.74, 0.13], "H 74": [-0.11, -0.25, 0.02], "H 75": [0.27, -0.15, 0.19], "H 76": [0.26, 0.11, 0.02], "F 78": [-1.67, 1.72, 4.2], "H 79": [0.15, -0.27, 0.19]}}, "run_times": ["r²SCAN relaxation in VASP (80 atoms): 298 s on 32 vCPUs (Intel Xeon).", "single point in VASP (r²SCAN), 7 runs (78 to 80 atoms): 136 to 564 s each on 32 vCPUs (AMD EPYC, Intel Xeon).", "single points of a free atom or molecule in VASP, in several spin states (r²SCAN), 4 runs (2 atoms): 41 to 67 s each on 16 vCPUs (AMD EPYC, Intel Xeon).", "a leg of a r²SCAN trajectory in VASP, 11 runs (80 atoms): 1,591 to 4,858 s each on 32 vCPUs (AMD EPYC, Intel Xeon).", "single points in VASP (r²SCAN, r²SCAN+rVV10, PBEsol, RPBE), 2 runs (78 to 80 atoms): 210 to 353 s each on 32 vCPUs (AMD EPYC, Intel Xeon).", "single points of a free atom or molecule in VASP, in several spin states (r²SCAN, r²SCAN+rVV10, PBEsol, RPBE) (2 atoms): 53 s on 16 vCPUs (AMD EPYC).", "r²SCAN single point in VASP, with Bader's charges by critic2 (80 atoms): 106 s on 32 vCPUs (AMD EPYC).", "single points in VASP (r²SCAN, HSE06), 2 runs (78 to 80 atoms): 678 to 868 s each on 32 vCPUs (AMD EPYC, Intel Xeon).", "single points of a free atom or molecule in VASP, in several spin states (r²SCAN, HSE06) (2 atoms): 54 s on 16 vCPUs (AMD EPYC)."]}